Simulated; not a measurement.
{"material": "amorphous SiO₂/largely crystalline HfO₂ with an oxide layer of 75% Ta and 25% Sc", "family": "dipole layers between amorphous silica and largely crystalline hafnia", "design": {"dopant": "Sc", "codopant": "Ta", "share": 75}, "added_cations_1e14_per_cm2": {"Sc": 1.81, "Ta": 5.44}, "method": "Learned potentials made this structure. NEP89 quenched the two films, and PET-MAD relaxed them, and then, with every mass set to 25 u, melted the middle of the stack at 5000 K, held it at 3200 K for 4.5 ps, cooled it to 1400 K in 9 ps and then to 100 K, and relaxed it. r²SCAN at 500 eV (PAW, Γ point, dipole correction) then relaxed it for up to 12 steps, towards 0.12 eV/Å. Atoms tagged 0 stayed where the potentials put them, and those tagged 2 moved as one body. The undoped stacks' and crystalline oxides' values were calculated beforehand in the DFT code, with the same PAW files. A threshold shift is the vacuum step of a blank, which is the same stack with a layer of HfO₂, less this stack's.", "check_against_measurements": "This method missed its check: for six elements, differences between mean shifts were 0.32 V off, where 0.25 was allowed and predicting no change gives 0.44. That supports a large change's direction, and not its size. The other quantities are unchecked. Measured with Sc alone, in other stacks: −0.05 V for a whole film of its oxide, with fixed charge taken out (Adachi et al., ECS Transactions 11(4), 157, 2007).", "limits": "There is no silicon channel, gate metal or fixed charge, and the layer was put at the interface by hand. The potentials have no explicit long-range electrostatics. PET-MAD's energies favour large dipoles more than r²SCAN's do, so it probably exaggerates differences between layers. The slab's free faces can set its gap. The melt's height is fixed by an assumed volume for each oxide, which the added thickness mostly repeats.", "note": "This is one small glass. Its step scatters from glass to glass by 0.6 to 1.2 V, depending on the layer, so only the mean of many is a prediction. A state's shares are as the DFT code divides it among the atoms, and another division would give other shares.", "zero_of_the_shifts": "The blank only adds HfO₂ to HfO₂, which should shift nothing, yet its vacuum step lies 0.26 ± 0.05 V from that of the stack with no layer, for an unknown cause. So the zero of these shifts is unsure by about that much, and those from the blank were mostly more negative than the measured ones. This layer's mean shift is negative from the blank and positive from the stack with no layer, so the calculation doesn't show which way it moves a threshold.", "threshold_shift_of_all_cells_V": {"mean": -0.075, "standard_error": 0.071, "cells": 124, "mean_from_the_stack_with_no_layer": 0.193}, "r2SCAN": {"vacuum_step_hafnia_less_silica_eV": -1.892, "slab_gap_eV": 3.69, "highest_filled_state_shares": {"O": 0.95, "Si": 0.0, "Hf": 0.05, "Ta": 0.0, "Sc": 0.0}, "lowest_empty_state_shares": {"O": 0.37, "Si": 0.0, "Hf": 0.26, "Ta": 0.36, "Sc": 0.01}, "threshold_shift_V": 1.158, "largest_force_left_eV_per_angstrom": 0.053, "dopants": {"Sc": {"effective_coordination_number": 4.74, "oxygen_bond_angstrom": 2.053, "share_of_its_oxygens_on_Si": 0.2, "share_of_its_oxygens_on_Hf": 0.4}, "Ta": {"effective_coordination_number": 4.95, "oxygen_bond_angstrom": 1.928, "share_of_its_oxygens_on_Si": 0.14, "share_of_its_oxygens_on_Hf": 0.64}}, "Si_O_Si_bridges": 45, "oxygens_on_one_Si": 6, "O_O_bonds": 0}, "structure_from_the_learned_potentials": {"cell_angstrom": [10.5, 10.5, 30.0], "elements": "O O Si O O O O O O O Si O O O Si Si O O Si Si O O Si Si O O Si O Si Si O Si Si Si Si Si O Si Si O Si O Si O O O O O Si O O O O O O Si O O O O O O O Si O O Si O O O O O O Hf Hf Hf O O O Hf O O O O O Hf O O O Hf Hf Hf O O O Hf O O O O O Hf O O O O O O O Hf O O O O Hf O Hf O O Hf Hf O O O Hf O O O O O Hf O Hf Hf Hf Hf O Hf O O O Hf O Hf Ta O O O O Ta O O O Ta Ta O O O O O O O O O O Sc O Sc Ta Ta", "tags": "10100010110100101111011010000011100011111111101011110000100000100001011122112221211122111112122221211212212122121111121221112222222111121112222111111111111111111111111111", "positions_angstrom": [[8.451, 8.739, 10.257], [10.096, 2.97, 6.32], [1.158, 9.643, 11.496], [10.276, 7.886, 8.443], [8.275, 9.634, 7.8], [0.673, 5.413, 7.562], [8.302, 4.364, 10.74], [6.567, 9.819, 5.655], [1.11, 6.317, 10.009], [0.89, 0.578, 12.211], [7.968, 6.648, 6.669], [6.548, 3.96, 13.554], [10.433, 0.871, 7.865], [6.603, 4.826, 8.661], [6.346, 7.185, 12.321], [10.237, 1.318, 6.31], [4.37, 2.664, 13.087], [0.81, 4.569, 15.941], [8.257, 1.254, 12.168], [2.161, 5.59, 11.024], [8.426, 7.992, 5.813], [2.801, 1.997, 11.204], [5.818, 3.008, 12.495], [3.906, 7.888, 8.219], [3.426, 6.582, 11.286], [9.047, 0.356, 5.686], [1.273, 0.52, 8.696], [5.052, 3.951, 6.84], [8.095, 9.594, 6.187], [8.754, 8.41, 8.752], [5.77, 3.696, 11.018], [3.836, 8.142, 11.21], [3.004, 2.773, 9.779], [2.573, 0.771, 6.156], [4.541, 2.48, 7.29], [5.128, 10.182, 6.32], [2.61, 9.034, 11.832], [1.36, 2.102, 11.943], [8.813, 8.758, 11.818], [7.901, 7.667, 12.573], [6.771, 4.791, 10.309], [5.28, 8.365, 11.907], [3.209, 2.384, 14.166], [2.775, 4.332, 10.131], [1.458, 5.309, 12.439], [2.347, 10.496, 7.592], [6.721, 1.665, 12.408], [4.578, 6.407, 8.07], [9.388, 3.237, 10.287], [0.273, 3.106, 11.215], [6.438, 6.194, 11.031], [8.723, 1.786, 10.688], [7.896, 7.128, 8.238], [5.435, 1.147, 7.002], [3.135, 2.264, 6.494], [9.962, 4.317, 7.282], [8.294, 10.166, 12.36], [4.354, 2.448, 8.897], [2.32, 7.533, 7.98], [6.473, 6.124, 6.312], [8.878, 5.3, 6.559], [1.109, 0.936, 5.475], [4.036, 8.571, 9.665], [0.96, 6.769, 8.456], [9.624, 3.639, 8.729], [4.681, 8.892, 7.206], [5.628, 5.337, 7.463], [1.75, 2.053, 9.025], [3.78, 10.468, 5.396], [10.438, 8.662, 11.941], [1.702, 2.737, 13.438], [1.071, 9.999, 9.904], [5.787, 5.688, 22.593], [7.042, 2.186, 24.174], [0.118, 5.616, 20.215], [3.54, 5.603, 19.989], [8.51, 5.691, 22.78], [5.788, 2.187, 22.592], [5.75, 0.438, 24.549], [6.232, 9.473, 20.557], [5.748, 7.443, 24.549], [0.274, 2.336, 19.115], [0.282, 4.881, 18.35], [8.579, 10.468, 16.403], [0.495, 3.939, 24.541], [9.626, 7.439, 23.067], [5.613, 0.13, 16.255], [5.76, 5.645, 19.015], [8.434, 2.271, 18.27], [10.003, 3.334, 17.332], [8.716, 2.194, 20.194], [7.044, 9.185, 24.174], [9.712, 0.457, 20.949], [3.262, 2.19, 22.789], [5.791, 9.184, 22.591], [9.625, 3.939, 23.066], [0.496, 0.438, 24.542], [1.898, 4.371, 20.647], [8.512, 9.188, 22.781], [4.61, 4.0, 20.974], [1.87, 6.594, 19.298], [4.374, 7.442, 23.079], [0.022, 9.696, 15.082], [8.192, 7.437, 24.597], [2.937, 3.939, 24.601], [5.134, 9.508, 19.002], [5.749, 3.941, 24.55], [5.806, 7.575, 16.977], [8.19, 3.939, 24.593], [1.787, 9.188, 24.174], [3.358, 2.168, 19.723], [0.495, 7.439, 24.542], [7.159, 7.745, 20.614], [9.756, 3.843, 20.994], [1.777, 5.85, 17.197], [4.406, 7.125, 20.96], [1.569, 2.42, 20.561], [0.538, 5.683, 22.585], [3.349, 4.675, 18.117], [1.788, 5.687, 24.173], [7.044, 5.689, 24.174], [0.359, 1.877, 16.095], [2.966, 9.431, 17.376], [10.134, 7.491, 20.906], [9.625, 0.44, 23.068], [3.26, 9.191, 22.789], [2.936, 0.44, 24.604], [3.261, 5.69, 22.787], [0.535, 2.187, 22.587], [8.191, 0.438, 24.596], [4.376, 0.44, 23.08], [7.116, 0.834, 20.434], [7.281, 6.204, 17.645], [3.51, 0.144, 18.948], [0.278, 9.368, 20.38], [4.377, 3.941, 23.077], [4.662, 0.502, 21.002], [4.257, 3.109, 17.18], [8.343, 2.362, 15.681], [0.537, 9.184, 22.587], [8.508, 2.188, 22.78], [1.789, 2.188, 24.173], [2.934, 7.439, 24.602], [6.819, 5.789, 20.648], [9.668, 0.896, 15.119], [7.083, 3.448, 20.579], [8.455, 4.656, 16.911], [5.616, 2.058, 18.582], [6.024, 2.964, 16.213], [9.924, 8.758, 16.739], [5.758, 6.616, 13.698], [9.063, 4.625, 14.221], [1.912, 10.476, 20.194], [4.973, 6.966, 15.457], [5.478, 2.288, 20.445], [0.765, 7.479, 16.624], [3.37, 6.188, 15.928], [3.41, 1.329, 17.247], [4.21, 8.626, 14.876], [3.138, 0.815, 14.535], [9.273, 1.706, 13.374], [8.503, 7.622, 16.911], [6.363, 5.469, 15.911], [3.352, 3.342, 15.422], [10.236, 9.362, 18.478], [7.018, 1.376, 17.014], [8.452, 5.755, 19.461], [0.507, 4.524, 13.979], [7.526, 4.083, 15.177], [3.882, 10.18, 15.907]]}, "structure_after_r2SCAN": {"cell_angstrom": [10.5, 10.5, 30.0], "elements": "O O Si O O O O O O O Si O O O Si Si O O Si Si O O Si Si O O Si O Si Si O Si Si Si Si Si O Si Si O Si O Si O O O O O Si O O O O O O Si O O O O O O O Si O O Si O O O O O O Hf Hf Hf O O O Hf O O O O O Hf O O O Hf Hf Hf O O O Hf O O O O O Hf O O O O O O O Hf O O O O Hf O Hf O O Hf Hf O O O Hf O O O O O Hf O Hf Hf Hf Hf O Hf O O O Hf O Hf Ta O O O O Ta O O O Ta Ta O O O O O O O O O O Sc O Sc Ta Ta", "tags": "10100010110100101111011010000011100011111111101011110000100000100001011122112221211122111112122221211212212122121111121221112222222111121112222111111111111111111111111111", "positions_angstrom": [[8.487, 8.782, 10.256], [10.096, 2.97, 6.32], [1.164, 9.746, 11.521], [10.276, 7.886, 8.443], [8.275, 9.634, 7.8], [0.673, 5.413, 7.562], [8.406, 4.558, 10.714], [6.567, 9.819, 5.655], [1.121, 6.328, 10.017], [0.978, 0.708, 12.205], [7.968, 6.648, 6.669], [6.818, 4.318, 13.484], [10.433, 0.871, 7.865], [6.603, 4.826, 8.661], [6.333, 7.353, 12.211], [10.237, 1.318, 6.31], [4.503, 3.1, 13.15], [1.164, 5.383, 16.042], [8.266, 1.421, 12.19], [2.254, 5.646, 10.976], [8.426, 7.992, 5.813], [2.907, 2.134, 11.26], [5.973, 3.3, 12.554], [3.906, 7.888, 8.219], [3.504, 6.676, 11.162], [9.047, 0.356, 5.686], [1.273, 0.52, 8.696], [5.052, 3.951, 6.84], [8.095, 9.594, 6.187], [8.754, 8.41, 8.752], [5.887, 3.854, 11.036], [3.836, 8.257, 11.145], [3.03, 2.806, 9.782], [2.573, 0.771, 6.156], [4.541, 2.48, 7.29], [5.128, 10.182, 6.32], [2.604, 9.087, 11.834], [1.444, 2.235, 11.964], [8.805, 8.905, 11.821], [7.86, 7.842, 12.588], [6.859, 4.928, 10.281], [5.305, 8.546, 11.763], [3.348, 2.739, 14.2], [2.823, 4.387, 10.062], [1.677, 5.373, 12.445], [2.347, 10.496, 7.592], [6.772, 1.893, 12.559], [4.578, 6.407, 8.07], [9.441, 3.36, 10.312], [0.344, 3.199, 11.204], [6.506, 6.364, 10.932], [8.699, 1.957, 10.714], [7.896, 7.128, 8.238], [5.435, 1.147, 7.002], [3.135, 2.264, 6.494], [9.962, 4.317, 7.282], [8.271, 10.333, 12.294], [4.354, 2.448, 8.897], [2.32, 7.533, 7.98], [6.473, 6.124, 6.312], [8.878, 5.3, 6.559], [1.109, 0.936, 5.475], [3.983, 8.69, 9.603], [0.96, 6.769, 8.456], [9.624, 3.639, 8.729], [4.681, 8.892, 7.206], [5.628, 5.337, 7.463], [1.769, 2.031, 9.091], [3.78, 10.468, 5.396], [10.422, 8.816, 12.026], [1.828, 2.881, 13.454], [1.044, 10.018, 9.917], [6.275, 6.47, 22.613], [7.53, 2.968, 24.195], [0.605, 6.401, 20.27], [4.038, 6.388, 19.983], [8.998, 6.472, 22.8], [6.276, 2.969, 22.613], [6.238, 1.219, 24.57], [6.75, 10.242, 20.583], [6.236, 8.225, 24.569], [0.751, 3.129, 19.086], [0.7, 5.714, 18.403], [8.903, 11.186, 16.611], [0.983, 4.721, 24.561], [10.114, 8.22, 23.088], [6.043, 0.867, 16.215], [6.19, 6.369, 19.074], [8.867, 3.015, 18.263], [10.432, 4.179, 17.386], [9.168, 2.961, 20.186], [7.532, 9.967, 24.195], [10.225, 1.267, 20.972], [3.75, 2.971, 22.809], [6.278, 9.965, 22.611], [10.112, 4.72, 23.087], [0.984, 1.22, 24.562], [2.37, 5.142, 20.666], [9.0, 9.969, 22.801], [5.051, 4.758, 20.993], [2.347, 7.376, 19.347], [4.862, 8.223, 23.099], [0.276, 10.423, 15.193], [8.679, 8.218, 24.618], [3.424, 4.72, 24.621], [5.74, 10.328, 18.978], [6.236, 4.723, 24.57], [6.043, 7.998, 16.994], [8.677, 4.72, 24.613], [2.275, 9.969, 24.195], [3.768, 2.908, 19.726], [0.982, 8.22, 24.562], [7.646, 8.511, 20.666], [10.24, 4.604, 21.005], [2.167, 6.668, 17.251], [4.856, 7.925, 20.977], [2.004, 3.21, 20.574], [1.026, 6.464, 22.605], [3.731, 5.416, 18.117], [2.276, 6.468, 24.193], [7.531, 6.47, 24.194], [0.45, 2.854, 15.848], [3.529, 9.988, 17.506], [10.589, 8.26, 20.946], [10.113, 1.221, 23.089], [3.748, 9.973, 22.809], [3.424, 1.221, 24.624], [3.748, 6.472, 22.807], [1.023, 2.968, 22.607], [8.679, 1.219, 24.616], [4.864, 1.221, 23.1], [7.593, 1.616, 20.451], [7.644, 6.831, 17.563], [4.017, 0.845, 19.01], [0.75, 10.137, 20.424], [4.864, 4.723, 23.098], [5.132, 1.261, 21.008], [4.467, 3.795, 17.142], [8.289, 2.831, 15.492], [1.025, 9.966, 22.607], [8.996, 2.969, 22.801], [2.277, 2.97, 24.193], [3.422, 8.22, 24.622], [7.321, 6.552, 20.649], [9.809, 1.565, 15.155], [7.534, 4.204, 20.568], [8.779, 5.218, 16.853], [5.973, 2.824, 18.605], [6.235, 3.915, 16.325], [10.235, 9.506, 16.854], [5.621, 6.811, 13.543], [9.467, 4.962, 14.188], [2.404, 11.158, 20.215], [5.292, 7.48, 15.357], [5.919, 3.069, 20.457], [1.148, 8.298, 16.734], [3.68, 6.759, 15.84], [3.839, 1.908, 17.282], [4.765, 9.223, 14.865], [3.409, 1.201, 14.658], [9.349, 1.894, 13.323], [8.842, 8.318, 17.001], [7.029, 6.354, 15.574], [3.392, 3.792, 15.408], [10.612, 10.139, 18.564], [7.319, 2.135, 17.113], [8.887, 6.487, 19.44], [0.934, 4.767, 14.163], [7.835, 4.685, 15.038], [4.362, 10.719, 15.994]]}, "run_times": ["melt and quench of 2 cells with the learned potential PET-MAD, 64 runs (170 atoms): 2,195 to 5,505 s each on 4 vCPUs (AMD EPYC, Intel Xeon).", "r²SCAN relaxation, 126 runs (170 atoms): 146 to 971 s each on 16 vCPUs (AMD EPYC, Intel Xeon).", "HSE06 single point, 4 runs (170 atoms): 446 to 531 s each on 16 vCPUs (AMD EPYC)."]}